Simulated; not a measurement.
{"formula": "TaNi6Cu", "space_group": "P-6m2", "property": "relaxed structure and formation energy", "method": {"name": "r²SCAN", "program": "dft", "known_error": "On alloys and other crystals with few anions or none in our tests, it missed measured formation enthalpies by 0.05 eV per atom and volumes by 1.5% on average. Its competing phases and elements may have used any of our builds. Put on one zero, their energies agreed within 0.13 meV per atom in nine of ten, but about one magnetic run in fifty ended in another state."}, "notes": ["A learned potential took the relaxation's first steps, and DFT finished it. No distortion of lower symmetry was looked for, except any that an order of spins or orbitals brings, so the crystal may be unstable against one.", "The values with spin–orbit coupling rest on a further run, with no atom moved. All the others leave it out.", "The hull is built from a list of measured and predicted phases of these elements, in the same method. Most of those were relaxed by a learned potential and then loosely by DFT, which in a few left the potential's cell as it was.", "In our tests the cohesive energies of 22 transition metals missed by 0.4 eV per atom on average, and a compound carries its elements' errors in proportion.", "The states at the Fermi level are averaged over about 0.1 eV.", "A label such as Ni1 counts that element's sites, in the structure's order.", "The formation energy is relative to bcc Ta, ferromagnetic fcc Ni and fcc Cu.", "Our list of phases has no other structure of this formula, so none was compared."], "structure": {"cell": {"a": 5.082, "c": 4.065}, "sites": [["Ta", "1a", 0, 0, 0], ["Ni", "3j", 0.4996, 0.5004, 0], ["Ni", "3k", 0.8273, 0.1727, 0.5], ["Cu", "1d", "1/3", "2/3", 0.5]], "relaxed_in": "r²SCAN", "before_relaxation": {"source": "a calculated one from the Alexandria database", "space_group": "P-6m2", "cell": {"a": 5.141, "c": 4.116}, "sites": [["Ta", "1a", 0, 0, 0], ["Ni", "3j", 0.4996, 0.5004, 0], ["Ni", "3k", 0.8278, 0.1722, 0.5], ["Cu", "1d", "1/3", "2/3", 0.5]]}}, "values": {"formation_energy_eV_per_atom": -0.1, "energy_above_hull_meV_per_atom": 70, "cohesive_energy_eV_per_atom": 5.07, "band_gap_eV": 0.0, "states_at_fermi_level_per_eV_per_atom": 0.67, "unenhanced_sommerfeld_coefficient_mJ_per_K2_per_mol_of_atoms": 1.57, "density_g_per_cm3": 10.9, "volume_Å3_per_atom": 11.36, "magnetic_order": "none", "formation_energy_with_spin_orbit_eV_per_atom": -0.103, "band_gap_with_spin_orbit_eV": 0.0, "states_at_fermi_level_with_spin_orbit_per_eV_per_atom": 0.67, "dimensions_of_bonding": 3, "is_polar": false, "nearest_neighbours_Å": {"Ni–Ni": 2.45, "Ni–Cu": 2.5, "Ta–Ni": 2.54}, "neighbours": {"Ta": "12 Ni at 2.54 Å [anticuboctahedron]", "Ni1": "8 Ni (4 at 2.49, 2 at 2.54 and 2 at 2.55 Å), 2 Cu at 2.50 Å and 2 Ta at 2.54 Å [anticuboctahedron]", "Ni2": "8 Ni (2 at 2.45, 4 at 2.49 and 2 at 2.63 Å), 2 Ta at 2.54 Å and 2 Cu at 2.54 Å [anticuboctahedron]", "Cu": "12 Ni (6 at 2.50 and 6 at 2.54 Å) [anticuboctahedron]"}, "shortest_distances_of_other_pairs_Å": {"Ta–Cu": 3.57}, "lowest_mixture_of_other_formulas": [{"formula": "TaNi3", "space_group": "I4/mmm", "share_of_atoms": 0.5, "formation_energy_eV_per_atom": -0.341, "structure_is_from": "the Materials Project"}, {"formula": "Ni", "share_of_atoms": 0.375}, {"formula": "Cu", "share_of_atoms": 0.125}], "energy_above_that_mixture_meV_per_atom": 70}, "notes_on_the_results": {"notes": ["No lower state came from starting with parallel or opposed spins."]}, "run_times": {"relaxation_and_ground_state": ["The learned potential PET-OMat, first guess at the structure, which DFT may not use (8 atoms): 7 s on 4 vCPUs (Intel Xeon).", "r²SCAN single point, 11 runs (8 atoms): from 8 s (441 k-points, light settings) to 28 s (441 k-points, spin-polarised, light settings) on 4 vCPUs (Intel Xeon), summing to 3.1 min.", "r²SCAN single point, 2 runs (16 atoms, spin-polarised, light settings): 20 s (245 k-points) and 22 s (216 k-points) on 16 vCPUs.", "r²SCAN relaxation (8 atoms, 576 k-points, 5 steps): 20 s on 4 vCPUs (Intel Xeon).", "r²SCAN single point with band energies (8 atoms, 640 k-points, bands at 209 k-points): 33 s on 4 vCPUs (Intel Xeon).", "r²SCAN single point with density of states (8 atoms, 252 k-points, 2,016-point k-mesh for the density of states): 20 s on 4 vCPUs (Intel Xeon).", "r²SCAN+SOC single point with density of states (8 atoms, 252 k-points, 2,016-point k-mesh for the density of states): 26 s on 16 vCPUs (Intel Xeon).", "Together these used 36 vCPU-minutes."]}}